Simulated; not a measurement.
{"material": "amorphous Sm₀.₈Sc₀.₂O₁.₅ on 4H-SiC", "family": "amorphous insulators on GaN and silicon carbide", "design": {"channel": "4H-SiC", "host": "Sm", "guest": "Sc", "share": 0.2, "nitrogen": 0}, "what": "band alignment of amorphous Sm₀.₈Sc₀.₂O₁.₅ on 4H-SiC(0001)", "method": "The line-up is the mean of 4 stacks in r²SCAN, and the insulator's edges are the median of 5 vibrating cells in dielectric-dependent PBE0. All were quenched with the learned potential PET-MAD. The channel's edges are HSE06's, with spin–orbit coupling. The code is our DFT code, but for the channel's lattice and spin–orbit shift and the permittivity, which are VASP's. The interfaces are abrupt, with no interlayer. A stack has a gap if r²SCAN gives it over 0.3 eV at its one k-point. The others are averaged in, and the barriers are unsound if they are the majority. VASP is version 6.6.1, in our patched build r9 for the channel, and its unpatched build for the permittivity. Stacks and cells of the glass are tested by their structures, with limits of our own, and those that fail are left out of the means. A stack fails if no chain of bonds leads through its insulator, if it holds a molecule of N₂, or if it partly crystallised. A cell of the glass fails for either of the last two reasons, and also counts as partly crystallised if neighbouring cations' bond-order vectors q₆ overlap by over 0.5 on average. One with a bond between two anions is also run in r²SCAN on 2×2×2 k-points, and fails unless it has a gap of at least 0.5 eV there. Any that fail several tests are counted under only one. The method's own check against measurements was made without these tests. The optical permittivity is from r²SCAN in VASP.", "check_against_measurements": {"summary": "Barriers for holes were compared with 18 photoemission values from three groups, mostly of simple oxides on GaN. A change of insulator within one group's values was 0.63 eV off, against 1.03 eV for predicting no change, but among the metal oxides alone it was hardly better than predicting no change. Barriers for electrons failed the same check (1.6 eV off, no better than no change), and oxynitrides, the interface's own dipole and the other properties are unchecked.", "properties": {"barrier for holes": {"bar": "missed, with an error in a change of 0.63 eV, where 0.5 was allowed and predicting no change gives 1.03", "least_change_taken_as_resolved": "0.65 eV"}}, "failed": {"barrier for electrons": "an error in a change of 1.63 eV, against a bar of 0.50 and 1.60 for predicting no change"}}, "known_limit": "Against 12 measured cases on GaN and SiC, ten of this method's conduction edges were within about 0.8 eV, as often high as low. MgO's was about 3 eV too low, and that of an oxide of Al and Ti 1.5 eV too high. So a change in the barrier for electrons between insulators was no better than predicting none. Where our DFT code holds a lanthanide's 4f shell in the core, it uses pslibrary's PAW files with an added f projector. That projector was set by agreement with VASP, so a repeat in VASP isn't wholly independent.", "caveats": ["The learned potential treated Sm as Y. DFT has Sm with its 4f shell in the core, so the edges leave out any 4f levels.", "By our own rule, a cell is partly crystallised if its cations' strongest Bragg peak is over half a perfect crystal's. Glassy ones have 0.15 to 0.4 of it, and some lie between.", "The hybrid's gaps of these glasses can miss those of real films by about 2 eV either way. Silica's is 9.9 eV against a measured 8.9 (Afanas'ev and Stesmans, 2000), and MgO's barriers on GaN are 2.3 eV for holes and 0.1 for electrons, against a measured 1.2 and 2.8 (Supardan and colleagues, 2019)."], "percent_of_stacks_with_a_gap": null, "channel_gap_ev": 3.137, "values": {"electron_barrier_ev": null, "hole_barrier_ev": null, "insulator_gap_ev": 5.398, "density_g_cm3": 6.448, "optical_permittivity": 3.97}, "standard_errors_of_sampling": {"electron_barrier_ev": null, "hole_barrier_ev": null, "insulator_gap_ev": 0.071, "density_g_cm3": 0.038, "optical_permittivity": 0.019}, "tests_of_the_structures": {"stacks": {"calculated": 10, "passed": 4, "partly_crystallised": 6}, "cells_of_the_glass": {"calculated": 6, "passed": 5, "partly_crystallised": 1}}, "definitions": "The barrier for holes is the channel's valence edge less the insulator's, and that for electrons is the insulator's conduction edge less the channel's. By our own rule, the glass's valence edge passes over one filled level for every 20 anions, which in oxides usually puts it 0.2 to 0.7 eV under the highest, and with nitrogen can put it further. Its conduction edge passes over up to as many empty levels that are spread over fewer than ten atoms.", "notes_on_the_results": {"why_null": "Values of percent_of_stacks_with_a_gap, electron_barrier_ev and hole_barrier_ev that aren't known to be sound are left out."}, "run_times": ["r²SCAN and HSE06 on the channel's crystal in our DFT code (8 atoms): 8 s on 16 vCPUs (Intel Xeon).", "melt, quench and vibrations of the glass with PET-MAD, 6 runs (100 atoms): 2,267 to 2,489 s each on 4 vCPUs (AMD EPYC).", "r²SCAN relaxation of the glass in our DFT code, 6 runs (100 atoms): 123 to 608 s each on 16 vCPUs (AMD EPYC, Intel Xeon).", "levels of the glass in our DFT code, once with HSE06 and twice with dielectric-dependent PBE0, 6 runs (100 atoms): 244 to 701 s each on 16 vCPUs (AMD EPYC, Intel Xeon).", "melt and quench of the insulator on the channel with PET-MAD, 10 runs (270 atoms): 1,084 to 4,039 s each on 16 vCPUs (AMD EPYC).", "r²SCAN relaxation of the stack in our DFT code, 10 runs (366 atoms): 302 to 954 s each on 16 vCPUs (AMD EPYC, Intel Xeon)."]}